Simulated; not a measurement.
{"step": "CH3C(O)O* → CH2C(O)O* + H*", "face": "Ru(0001)", "about": "Part of a network of reactions for the thermal atomic layer deposition of Ru on itself. The slab was cut from the crystal at rev-vdW-DF2's lattice (a = 2.711, c = 4.276 Å), and is 6.4 Å thick, with its lowest 50% of atoms held. In rev-vdW-DF2's tests of this slab with Cl, CO and an adatom, a finer k-mesh than the energies' moved an energy of adsorption by up to 0.01 eV (0.5%), a wider cell (where the site was the same) by 0.01 eV (0.6%), and more held layers by 0.07 eV (3.3%), where the percentages are of those energies' mean size.", "method": "Plane-wave PAW DFT in our DFT code. rev-vdW-DF2 made the structures and vibrations, from starts that learned potentials proposed, and r²SCAN+rVV10, optB88-vdW and RPBE are single points on those structures. optB88-vdW is close kin to rev-vdW-DF2, so their agreement shows little, and RPBE has no dispersion, so it binds large fragments too weakly. A star marks what is adsorbed. Each fragment is alone in its cell on a clean face, where a film that grows is crowded and rough. Energies are electronic, with no zero-point energy unless they say so. The slab is Ru64, with its lowest 32 atoms held, in a cell of 1.02 nm² by 25 Å, with a dipole correction. Its k-mesh is 2×2 shifted for structures and 3×3 shifted for energies, which are extrapolated from a Gaussian smearing of 0.2 eV. Each energy had a search for lower electronic states. rev-vdW-DF2's also tested for a magnet, and the other methods have spin only where it found one. Wavenumbers are with the slab held still, so by the reduced mass the stretch of a bond to one of its atoms is too low, by up to about half where that atom is much the lighter. Reactants and products are each at their lowest found, and apart, from runs that aren't among those timed here. Atoms count as bonded within 1.22 times the sum of their covalent radii plus 0.1 Å, and hollows of different stacking aren't told apart.", "search": "The learned potential PET-MAD began 18 scans and 40 guesses with the bonds half made, and refined the lowest, which it also tried at 24 other places. Another learned potential climbed from 32 copies of the lowest tops. DFT tried 2 of the lowest paths, and a lower one may exist. Moves between sites and conformers are taken to be faster than the step. One calculator jumped between all these structures, which is the likely cause of any warning on its trajectory's energy.", "known_errors": ["Against 15 barriers of small molecules on Ru, Rh, Ir and NiAl, derived from measurements (three are those of functionals that match molecular beams, one of them RPBE), the mean absolute error was 0.41 eV (46% of the mean size) in rev-vdW-DF2, 0.50 (55%) in r²SCAN+rVV10, 0.35 (39%) in optB88-vdW and 0.16 (18%) in RPBE. On average rev-vdW-DF2 put the 7 from the gas 0.56 eV (77%) too low, the 5 splittings on the surface 0.29 eV (31%) too low and the 3 recombinations 0.28 eV (22%) too high. In rev-vdW-DF2, 29 differences between them of over 0.2 eV (0.87 on average) were 58% off, and 86% had the right sign. So rev-vdW-DF2 missed our pass mark (0.2 eV and 25%, with differences under 50% off and 85% right in sign). RPBE met it. Trends between faces are barely tested. No measured case had a halogen, a precursor or a large ligand, or was on Mo or a silicide.", "A random 162 steps were searched again on PET-MAD alone, about three times as hard and from another seed. In rev-vdW-DF2 its top was over 0.1 eV lower (about 14% of a typical barrier) in 24, and that much higher in 11. Only 10 of the lower ones were converged saddles that lead to the products, and those were at most 0.5 eV lower.", "As a test of the program alone, VASP made r²SCAN+rVV10 single points on the same structures for 1099 steps of smaller fragments without spin. Its barriers differed from our DFT code's by a mean 0.004 eV (0.6% of their mean size), and by at most 0.03."], "outcome": "The top is a saddle that was converged on DFT's forces, with a negative curvature along its mode. DFT relaxations from its two sides gave the structures before and after it. Those could stop at 0.05 eV/Å, so either may be a shelf and no true minimum.", "top_above_the_reactants_eV": {"rev-vdW-DF2": 0.82, "r²SCAN+rVV10": 0.75, "optB88-vdW": 0.95, "RPBE": 1.2, "range": "0.45 eV, 48% of their mean size (0.20 eV without RPBE)"}, "reaction_energy_eV": {"rev-vdW-DF2": 0.03, "r²SCAN+rVV10": -0.09, "optB88-vdW": 0.16, "RPBE": 0.46, "range": "0.55 eV, 297% of their mean size (0.25 eV without RPBE)", "signs": "differ"}, "rates": {"about": "By transition-state theory, at kT/h over the highest in free energy of the top and the two sides, with no tunnelling, diffusion or count of equivalent paths. Where two fragments meet, a constant is per site, and is to be multiplied by both coverages. The adsorbate's atoms vibrate harmonically on a rigid slab, with imaginary modes and those under 50 cm⁻¹ raised to that, which understates the entropy of what is loosely bound.", "°C": [200, 300, 400], "forward": {"rev-vdW-DF2_zero_point_change_to_the_top_eV": -0.17, "rev-vdW-DF2_prefactor_over_the_top_at_300_°C_per_s": "6.1e+11", "log10_rate_constant_per_s": {"rev-vdW-DF2": [4.9, 6.1, 7.0], "r²SCAN+rVV10": [5.6, 6.7, 7.5], "optB88-vdW": [3.5, 5.0, 6.0], "RPBE": [0.8, 2.7, 4.1], "range": [4.8, 4.0, 3.4], "range_without_RPBE": [2.1, 1.7, 1.5]}}, "backward": {"rev-vdW-DF2_zero_point_change_to_the_top_eV": -0.02, "rev-vdW-DF2_prefactor_over_the_top_at_300_°C_per_s": "2.6e+13", "log10_rate_constant_per_s": {"rev-vdW-DF2": [5.2, 6.7, 7.8], "r²SCAN+rVV10": [4.6, 6.2, 7.4], "optB88-vdW": [5.2, 6.7, 7.7], "RPBE": [5.7, 7.1, 8.1], "range": [1.1, 0.9, 0.7], "range_without_RPBE": [0.6, 0.5, 0.4]}}}, "in_rev-vdW-DF2": {"apart": {"CH3C(O)O*": "O to 1 Ru (×2)", "CH2C(O)O*": "C to 1 Ru; O to 1 Ru (×2)", "H*": "H to 3 Ru"}, "along_the_path": {"before": {"eV_against_the_top_on_the_structures_mesh": -0.83, "parting_C1–H3_Å": 1.1, "bonded": "O to 1 Ru (×2)"}, "top": {"eV_against_the_top_on_the_structures_mesh": 0.0, "parting_C1–H3_Å": 1.47, "bonded": "C to 1 Ru; H to 1 Ru; O to 1 Ru (×2)"}, "after": {"eV_against_the_top_on_the_structures_mesh": -0.58, "parting_C1–H3_Å": 2.4, "bonded": "C to 1 Ru; H to 3 Ru; O to 1 Ru (×2)"}}, "at_the_top": {"bonds_to_the_slab_Å": {"C1–Ru(s)": [2.32], "H3–Ru(s)": [1.69], "O6–Ru(s)": [2.06], "O7–Ru(s)": [2.06]}, "own_bonds_Å": {"C1–H2": 1.1, "C1–H4": 1.09, "C1–C5": 1.47, "C5–O6": 1.31, "C5–O7": 1.31}, "bader_charge_e": -0.79, "bader_charges_e": {"C1": -0.12, "H2": 0.07, "H3": -0.01, "H4": 0.07, "C5": 1.32, "O6": -1.06, "O7": -1.06}, "work_function_eV": {"clean": 5.3, "with_it": 5.07}, "d_band_centre_of_the_bonded_atoms_when_clean_eV": -1.46, "largest_move_of_a_slab_atom_Å": 0.1, "wavenumbers_cm-1": "871i 113 125 141 150 316 357 401 453 569 679 866 877 1072 1094 1230 1277 1398 1760 2996 3076", "structure_Å": "C1 0.00 0.00 2.41; H2 0.72 -0.64 2.93; H3 1.03 0.52 1.49; H4 -0.18 0.96 2.91; C5 -1.25 -0.71 2.10; O6 -1.26 -2.02 2.05; O7 -2.38 -0.05 2.05; Ru(s) 0.17 0.10 0.09; Ru(s) -1.21 -2.28 0.01; Ru(s) -2.59 0.11 0.01"}}, "run_times": ["a search for a fragment's poses with the learned potential PET-MAD (71 atoms): 188 s on 16 vCPUs (AMD EPYC).", "a search for a step's saddles with the learned potential PET-MAD (71 atoms): 1,136 s on 16 vCPUs (AMD EPYC).", "rev-vdW-DF2 search for a saddle and its ends in our DFT code, with the learned potential PET-MAD choosing the steps (71 atoms): 540 s on 16 vCPUs (AMD EPYC).", "rev-vdW-DF2 relaxation of a slab in our DFT code (64 atoms): 29 s on 16 vCPUs (AMD EPYC).", "rev-vdW-DF2 single point on a slab in our DFT code, with a search for lower electronic states, 3 runs (64 to 71 atoms): 18 to 319 s each on 16 vCPUs (AMD EPYC).", "r²SCAN+rVV10 single point on a slab in our DFT code, with a search for lower electronic states, 2 runs (64 to 71 atoms): 115 to 154 s each on 16 vCPUs (AMD EPYC).", "optB88-vdW single point on a slab in our DFT code, with a search for lower electronic states, 2 runs (64 to 71 atoms): 35 to 43 s each on 16 vCPUs (AMD EPYC).", "RPBE single point on a slab in our DFT code, with a search for lower electronic states, 2 runs (64 to 71 atoms): 31 to 38 s each on 16 vCPUs (AMD EPYC).", "searches for saddles and their ends with a learned potential, and not DFT (71 atoms): 17 s on one shared H100.", "rev-vdW-DF2 force constants of an adsorbate by finite differences in our DFT code, 2 runs (71 atoms): 219 to 252 s each on 16 vCPUs (AMD EPYC)."]}